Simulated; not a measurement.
{"formula": "Fe4Co2GeSi", "space_group": "P-4m2", "property": "Bader charges", "method": {"name": "r²SCAN, with Bader's analysis of the density", "program": "our DFT code", "known_error": "In our tests on over 100 crystals, our DFT code's and VASP's mean charges of an element differed by 0.01 e in the median, and by about 0.3 e at most, in perchlorates, where our DFT code's match a calculation with all the electrons."}, "notes": ["Sites are numbered by element in the order of the structure's list, and are given only where an element's atoms differ by 0.05 e or more.", "A Bader charge is not an oxidation state: in a salt it's usually smaller, and in an alloy it also counts how the atoms share the space.", "Our own script averages the atoms' charges, and gives any maximum of the density on a bond between two like atoms of a non-metal or metalloid to those atoms.", "Electrons between the atoms, as in an electride, count as an atom's unless the density has a maximum there.", "The remaining notes are on the crystal's structure and ground state.", "r²SCAN puts the magnetic metals Cr, Fe and Co too low in energy beside many of their compounds, so one that has been made can seem unstable, most of all where that element is among its competing phases.", "r²SCAN can give a metal moments that are too large, or that the real one lacks, and can choose the wrong order."], "structure": {"cell": {"a": 3.978, "c": 5.635}, "sites": [["Fe", "1a", 0, 0, 0], ["Fe", "1c", 0.5, 0.5, 0.5], ["Fe", "2g", 0, 0.5, 0.2549], ["Co", "2g", 0, 0.5, 0.7445], ["Ge", "1b", 0.5, 0.5, 0], ["Si", "1d", 0, 0, 0.5]], "relaxed_in": "r²SCAN", "starting_structure": "a calculated one from the Open Quantum Materials Database"}, "values": {"mean_charges_e": {"Fe": 0.15, "Co": -0.24, "Ge": -0.16, "Si": 0.06}, "charges_of_unlike_sites_e": {"Fe1": 0.36, "Fe2": 0.35, "Fe3": -0.06}, "mean_basin_volumes_Å3": {"Fe": 10.5, "Co": 11.1, "Ge": 13.2, "Si": 11.9}}, "ground_state": {"method": "r²SCAN", "program": "our DFT code", "energy_above_hull_meV_per_atom": 49, "magnetic_order": "ferromagnetic"}, "run_times": {"this_property": ["Our DFT code, r²SCAN single point with Bader charges (8 atoms, 972 k-points, spin-polarised): 1.8 min on 4 vCPUs (AMD EPYC)."]}}